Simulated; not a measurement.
{"formula": "NiAl", "space_group": "Pm-3m", "property": "the elastic constants, and the bulk, shear and Young's moduli", "method": {"name": "small strains, starting from the crystal as relaxed in r²SCAN", "program": "our DFT code", "run_in": "r²SCAN", "as_run": ["Our DFT code strained the relaxed crystal, in r²SCAN."], "in_general": "The cell is strained slightly along each independent direction, its atoms are relaxed, and the elastic constants are read from the stresses, in the ground state's own method and magnetic order. The moduli are Hill's means for a dense polycrystal at 0 K. They say how a perfect crystal gives at first, and nothing of when it yields or breaks. Our DFT code, VASP or ABINIT gives the forces and stresses, and our own scripts fit the constants to them. Outside our DFT code they also relax the atoms, and they correct VASP's stress for its cutoff."}, "notes": ["Our DFT code strained the relaxed crystal, in r²SCAN."], "caution": "Some of these results are doubtful; see the notes after them.", "structure": {"cell": {"a": 2.863}, "sites": [["Ni", "1a", 0, 0, 0], ["Al", "1b", 0.5, 0.5, 0.5]], "relaxed_in": "r²SCAN", "starting_structure": "a measured one from the Crystallography Open Database"}, "values": {"bulk_modulus_in_GPa": 178, "shear_modulus_in_GPa": 84, "Young's_modulus_in_GPa": 219}, "notes_on_the_results": {"notes": ["Elastic constants in GPa (atoms relaxed under strains of about 2%): C₁₁ = 234, C₁₂ = 150, C₄₄ = 134.", "A polycrystal, by Hill's mean: bulk modulus 178 GPa, shear modulus 84.4 GPa, Young's modulus 219 GPa, Poisson's ratio 0.30. The crystal is so anisotropic that the mean is only a rough guide, since Reuss's and Voigt's bounds put the shear modulus between 71.5 and 97.2 GPa."]}, "run_times": {"this_calculation": ["Our DFT code, r²SCAN relaxation in a fixed cell for the elastic constants, 2 runs (2 atoms, 28×28×28 k-mesh, 1 step): 16 to 19 s each on 16 vCPUs (Intel Xeon)."]}}